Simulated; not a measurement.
{"title": "On fluorinated β-Ga₂O₃(010), with 11.6 F per nm², one Ga atom takes 2 CH₃COO in exchange for the surface's halide", "sort": "ligand exchange", "process": "A model of a step in thermal atomic layer etching. Materials and reagents are varied systematically, so this pair needn't be a known or workable etch.", "surface": "fluorinated β-Ga₂O₃(010), with 11.6 F per nm². The reacting atom is one of the top Ga atoms, chosen for its bonds to F. It starts with 3 F and 2 O as neighbours, of which no F is terminal.", "notation": "Each energy is that of its equation's right side less the left, so it's negative where energy is released. What isn't in square brackets is a gas.", "series": [{"series": "On fluorides and fluorinated surfaces, a metal atom takes 2 CH₃COO in exchange for the surface's halide", "what_changes": "the surface", "here": "fluorinated β-Ga₂O₃(010), with 11.6 F per nm²"}, {"series": "On fluorinated β-Ga₂O₃(010), with 11.6 F per nm², one Ga atom takes 2 of an anionic ligand in exchange for the surface's halide", "what_changes": "the ligand", "here": "CH₃COO"}, {"series": "On fluorinated β-Ga₂O₃(010), with 11.6 F per nm², one Ga atom takes one CH₃COO after another", "what_changes": "their number", "here": 2}], "method": {"slab": "The slab was cut from the bulk crystal, with 6 planes, of which the lowest 2 are held. Some of the top layer's O were each exchanged for two F, at places that were sought with the learned potential PET-MAD and ranked in r²SCAN+rVV10. Its back has the same ending, which is held too. For this record DFT relaxed all but the 48 held atoms of the slab's 136 (Ga₄₈O₅₆F₃₂), in a periodic cell of 11.59 by 12.21 Å at 104° (1.37 nm²) that is 30 Å high.", "dft": "Plane-wave PAW DFT in our DFT code, with a cutoff of 570 eV (around which the plane waves fade out), the Γ point alone, Gaussian smearing of 0.02 eV and a dipole correction. Each gas is one molecule in a box, at the same cutoff. Structures were converged on r²SCAN+rVV10's own forces, to 0.03 eV/Å unless a doubt says otherwise, by our optimiser, in which a learned potential only chooses the next point. Each energy is then a single point with a search for lower electronic states, magnetic ones included. The values in HSE06-D3(BJ), rev-vdW-DF2, RPBE and ωB97M-V are such single points on r²SCAN+rVV10's structures, and not those methods' own minima or saddles. RPBE has no dispersion term, so can put a state that dispersion binds, as it does a large adsorbed molecule, far too high.", "search": "Each changed surface was searched with the potential PET-MAD-S 1.6, learned from r²SCAN without spin, with D3(BJ) added, in 144 to 624 relaxations from random starts, short hot dynamics, ligands placed anew and hops of anions. Only forms in which every ligand is whole and bonded to the reacting atom, and no other metal atom has moved by over 1.6 Å, were counted. Those counts include a deeper search, from new starts and with more moves of anions, for the surface with 2 CH₃COO on its Ga atom and 2 F fewer and the surface without its Ga atom and 3 F. The vacancy was also searched without the limit on moves. Molecules' shapes and spins were searched with the learned potential OrbMol-v2. DFT relaxed the lowest one or few of each, and its own lowest is given. A lower form may exist."}, "known_errors": ["This sort missed our check against the temperatures at which chlorosilanes and TiCl₄ begin to etch fluoride powders, which tests only an order. Over 17 cases, the energy of an atom's whole removal from one flat face in r²SCAN+rVV10 put 28 of 38 like pairs (74%) in the measured order, where the mark was 75% and chance gives 50%. Those cases rest on seven slabs, and no other ligand or sort of surface was tested.", "A search with twice the effort and another seed led DFT to a form of one of the changed surfaces over 0.1 eV lower in 11 of 46 repeated cases (by up to 1.33 eV). Those repeats were made without any deeper search. On halides, slabs with 1.5 to 2.1 times the atoms changed 12 cases' energies by 0.076 eV on average (2.1% of their mean size), and by at most 0.22. VASP, on the same structures and where it found the same total moments, changed 26 cases' energies by 0.035 eV on average (1.3% of their mean size), and by at most 0.18. A finer k-mesh changed 24 cases' energies by 0.007 eV on average (0.2% of their mean size), and by at most 0.08.", "With two or more ligands on the atom, one search alone can miss a far lower form. ", "Molecules and crystals passed our check of the changes between like cases, against measured or tabulated enthalpies, which include the vibrations that these energies lack. r²SCAN+rVV10's mean errors, with their shares of the enthalpies' mean size, were 0.17 eV (5%) for 19 sublimations of halides, 0.10 eV (9%) for 13 gaseous dimers and adducts, 0.31 eV (33%) for 9 gas reactions that each exchange two to four F for Cl (half of it from InF₃ alone) and 0.33 eV (35%) for 4 reactions that form gaseous acetylacetonates. In the first two groups its values mostly lie above the enthalpies. On r²SCAN+rVV10's structures the four shares were 4, 8, 50 and 52% in HSE06-D3(BJ); 11, 10, 39 and 46% in rev-vdW-DF2; 43, 42, 41 and 53% in RPBE; 4, 5, 35 and 24% in ωB97M-V.", "Energies are electronic ones, extrapolated to no smearing, with no zero-point, thermal or entropy terms and no spin–orbit coupling. They hold for this slab and coverage, and the slab's size wasn't varied for this case.", "These are differences between minima. No barrier was calculated, nor any decomposition of the ligands, and each gas is the one written molecule, though some would condense or form larger ones."], "values": [{"quantity": "energy to take up the last ligand from its acid", "definition": "[the surface with 1 CH₃COO on its Ga atom and 1 F fewer] + CH₃COOH → [the surface with 2 CH₃COO on its Ga atom and 2 F fewer] + HF", "eV": {"r²SCAN+rVV10": -0.69, "HSE06-D3(BJ)": -0.68, "rev-vdW-DF2": -0.56, "RPBE": 0.04, "ωB97M-V": -0.7}, "agreement": "The 4 methods with dispersion agree on the sign, and span 0.14 eV, or 20% of r²SCAN+rVV10's value. RPBE, without dispersion, has the opposite sign to r²SCAN+rVV10."}, {"quantity": "energy for the atom to leave with its ligands", "definition": "[the surface with 2 CH₃COO on its Ga atom and 2 F fewer] → [the surface without its Ga atom and 3 F] + GaF(CH₃COO)₂", "eV": {"r²SCAN+rVV10": 6.07, "HSE06-D3(BJ)": 5.49, "rev-vdW-DF2": 4.93, "RPBE": 2.36, "ωB97M-V": 6.07}, "agreement": "The 4 methods with dispersion agree on the sign, and span 1.14 eV, or 19% of r²SCAN+rVV10's value. RPBE, without dispersion, has the same sign as r²SCAN+rVV10."}, {"quantity": "energy for the atom to leave as its plain halide", "definition": "[the starting surface] → [the surface without its Ga atom and 3 F] + GaF₃", "eV": {"r²SCAN+rVV10": 4.97, "HSE06-D3(BJ)": 4.35, "rev-vdW-DF2": 3.98, "RPBE": 2.21, "ωB97M-V": 4.9}, "agreement": "The 4 methods with dispersion agree on the sign, and span 0.99 eV, or 20% of r²SCAN+rVV10's value. RPBE, without dispersion, has the same sign as r²SCAN+rVV10."}, {"quantity": "energy of the whole removal from this site", "definition": "[the starting surface] + 2 CH₃COOH → [the surface without its Ga atom and 3 F] + GaF(CH₃COO)₂ + 2 HF", "eV": {"r²SCAN+rVV10": 4.2, "HSE06-D3(BJ)": 3.65, "rev-vdW-DF2": 3.37, "RPBE": 1.86, "ωB97M-V": 4.19}, "agreement": "The 4 methods with dispersion agree on the sign, and span 0.83 eV, or 20% of r²SCAN+rVV10's value. RPBE, without dispersion, has the same sign as r²SCAN+rVV10."}, {"quantity": "energy of the vacancy's healing", "definition": "[the surface without its Ga atom and 3 F] → [the surface without its Ga atom and 3 F, with its other metal atoms free to change sites]", "eV": {"r²SCAN+rVV10": -1.22, "HSE06-D3(BJ)": -1.05, "rev-vdW-DF2": -0.94, "RPBE": -0.64, "ωB97M-V": -1.12}, "agreement": "The 4 methods with dispersion agree on the sign, and span 0.28 eV, or 23% of r²SCAN+rVV10's value. RPBE, without dispersion, has the same sign as r²SCAN+rVV10."}], "notes": ["In the search for the surface with 2 CH₃COO on its Ga atom and 2 F fewer, the learned potential met a form 0.31 eV below its own lowest, in which a ligand was no longer bonded to the reacting atom, and which DFT didn't calculate. That form was passed over, so the state may be metastable.", "The energies of leaving and removal are to the vacancy at the atom's own site. Adding the energy of healing gives them once its neighbours have moved."], "states": {"about": "All of these are r²SCAN+rVV10's, unless a key names another method. An atom's number is its place in the cell, and a bonded neighbour is any atom within about 1.3 times the sum of the covalent radii. A slab's gap and edges are those of the whole thin slab at its k-points, surface states and underside included, so they aren't the material's own. Where a molecule has no bound empty level, its LUMO is a state of its box. The dipole is the whole cell's, and is positive where its positive end is on top. Numbers differ from state to state. Positions are those of the reacting atom, its ligands and their bonded neighbours, or of the atoms around a vacancy, with the vacuum along +z.", "each": [{"state": "the starting surface", "formula": "Ga₄₈O₅₆F₃₂", "bonded_neighbours_Å": {"Ga125": "O102 1.85, O116 1.87, F109 1.93, F131 1.94, F129 1.98"}, "bonds_that_tie_it_to_the_surface_Å": {"Ga125": [1.85, 1.87, 1.93, 1.94, 1.98]}, "bader_charges_e": {"Ga125": 2.11}, "gap_eV": {"r²SCAN+rVV10": 3.34, "HSE06-D3(BJ)": 4.58}, "band_edges_from_the_vacuum_eV": {"r²SCAN+rVV10": {"highest_filled": -8.92, "lowest_empty": -5.59}, "HSE06-D3(BJ)": {"highest_filled": -9.83, "lowest_empty": -5.24}}, "dipole_e_Å": 0.0, "positions_Å": "O102 4.33 -0.01 13.62; F109 5.69 2.14 14.81; O116 2.88 2.11 14.84; Ga125 4.26 0.91 15.23; F129 5.79 0.00 16.08; F131 2.89 0.00 16.27"}, {"state": "the surface with 1 CH₃COO on its Ga atom and 1 F fewer", "formula": "Ga₄₈C₂H₃O₅₈F₃₁", "other_starts_relaxed_by_dft_lie_higher_by_eV": [0.0, 0.0, 0.17], "bonded_neighbours_Å": {"Ga125": "O116 1.91, O102 1.92, O139 1.93, F131 1.99, F109 1.99, F129 2.10"}, "bonds_that_tie_it_to_the_surface_Å": {"Ga125": [1.91, 1.92, 1.99, 1.99, 2.1]}, "ligands'_bonds_to_metal_atoms_Å": ["CH₃COO: O136–Ga118 1.87, O139–Ga125 1.93"], "rise_from_its_starting_place_Å": 0.17, "bader_charges_e": {"Ga125": 2.12, "O136": -1.25, "O139": -1.24, "sum over the ligands": -0.6}, "gap_eV": {"r²SCAN+rVV10": 3.37, "HSE06-D3(BJ)": 4.62}, "dipole_e_Å": 0.62}, {"state": "the surface with 2 CH₃COO on its Ga atom and 2 F fewer", "formula": "Ga₄₈C₄H₆O₆₀F₃₀", "other_starts_relaxed_by_dft_lie_higher_by_eV": [0.0, 0.23, 0.24], "bonded_neighbours_Å": {"Ga124": "O115 1.88, O102 1.95, O142 1.95, O135 1.99, F130 2.00, F109 2.01"}, "bonds_that_tie_it_to_the_surface_Å": {"Ga124": [1.88, 1.95, 2.0, 2.01]}, "ligands'_bonds_to_metal_atoms_Å": ["CH₃COO: O135–Ga124 1.99, O138–Ga117 1.87", "CH₃COO: O142–Ga124 1.95, O142–Ga125 2.32, O145–Ga125 1.94"], "rise_from_its_starting_place_Å": 0.19, "bader_charges_e": {"Ga124": 2.11, "O135": -1.26, "O138": -1.25, "O142": -1.27, "O145": -1.19, "sum over the ligands": -1.23}, "gap_eV": {"r²SCAN+rVV10": 3.37, "HSE06-D3(BJ)": 4.62}, "band_edges_from_the_vacuum_eV": {"r²SCAN+rVV10": {"highest_filled": -7.59, "lowest_empty": -4.22}, "HSE06-D3(BJ)": {"highest_filled": -8.51, "lowest_empty": -3.89}}, "dipole_e_Å": 0.96, "positions_Å": "O102 4.27 0.09 13.75; F109 5.72 2.16 14.80; O115 2.74 2.18 14.85; Ga117 3.06 3.99 14.81; Ga124 4.14 1.08 15.42; Ga125 7.47 -1.05 15.35; F130 2.69 0.04 16.32; O135 4.33 2.13 17.10; C136 4.25 3.36 17.32; C137 4.74 3.91 18.62; O138 3.80 4.24 16.50; H139 4.96 3.11 19.32; H140 5.64 4.49 18.42; H141 4.00 4.60 19.03; O142 5.56 -0.03 16.18; C143 5.76 -0.82 17.17; C144 4.79 -0.98 18.28; O145 6.83 -1.48 17.13; H146 4.35 -0.02 18.54; H147 3.98 -1.62 17.91; H148 5.27 -1.46 19.13"}, {"state": "CH₃COOH", "formula": "C₂H₄O₂", "bonded_neighbours_Å": {"H1": "O2 0.97"}, "bader_charges_e": {"H1": 0.59, "O5": -1.23}}, {"state": "HF", "formula": "HF", "bonded_neighbours_Å": {"H1": "F2 0.92"}, "bader_charges_e": {"H1": 0.72, "F2": -0.72}}, {"state": "the surface without its Ga atom and 3 F", "formula": "Ga₄₇O₅₆F₂₉", "other_starts_relaxed_by_dft_lie_higher_by_eV": [0.31], "bonded_neighbours_Å": {"Ga125": "F129 1.74, O103 1.90, O102 1.94, O115 1.96, O113 2.07", "O115": "Ga117 1.78, Ga99 1.89, Ga125 1.96", "O102": "Ga81 1.84, Ga98 1.87, Ga125 1.94", "Ga117": "F131 1.72, F110 1.94, O115 1.78, O90 1.88", "F129": "Ga125 1.74", "F127": "Ga124 1.72", "Ga97": "O112 1.91, O101 1.92, O85 1.93, O105 2.07, O73 2.13, F110 1.94", "Ga124": "F127 1.72, F109 1.87, O114 1.83, O101 1.87"}, "gap_eV": {"r²SCAN+rVV10": 3.19, "HSE06-D3(BJ)": 4.46}, "dipole_e_Å": -0.48, "positions_Å": "Ga97 4.27 13.74 13.60; O102 1.35 11.76 13.66; O115 -0.17 13.72 14.86; Ga117 1.11 14.94 15.05; Ga124 4.48 10.82 15.21; Ga125 -0.06 11.77 14.98; F127 4.19 11.77 16.62; F129 -0.16 11.69 16.72"}, {"state": "GaF(CH₃COO)₂", "formula": "GaC₄H₆O₄F", "bonded_neighbours_Å": {"Ga1": "F2 1.74, O10 1.96, O6 1.96, O3 2.02, O13 2.02, C4 2.33, C11 2.33"}, "bader_charges_e": {"Ga1": 2.01, "F2": -0.73, "O3": -1.23, "O6": -1.23, "O10": -1.23, "O13": -1.23}, "homo_lumo_gap_eV": {"r²SCAN+rVV10": 6.07, "HSE06-D3(BJ)": 7.42}, "positions_Å": "Ga1 9.84 9.66 7.95; F2 10.66 10.02 6.46; O3 7.96 9.12 7.44; C4 8.26 7.95 7.83; C5 7.31 6.82 7.74; O6 9.44 7.78 8.31; H7 7.36 6.22 8.65; H8 6.30 7.17 7.55; H9 7.63 6.18 6.91; O10 9.41 11.18 9.11; C11 10.48 10.96 9.78; C12 10.85 11.84 10.91; O13 11.19 9.97 9.42; H14 11.71 11.44 11.45; H15 10.00 11.97 11.58; H16 11.09 12.83 10.52"}, {"state": "GaF₃", "formula": "GaF₃", "bonded_neighbours_Å": {"Ga1": "F4 1.72, F2 1.72, F3 1.72"}, "bader_charges_e": {"Ga1": 2.07, "F4": -0.69}}, {"state": "the surface without its Ga atom and 3 F, with its other metal atoms free to change sites", "formula": "Ga₄₇O₅₆F₂₉", "other_starts_relaxed_by_dft_lie_higher_by_eV": [0.27, 0.5], "bonded_neighbours_Å": {"Ga124": "O112 1.88, O114 1.89, O102 1.91, O103 1.95, F127 1.94", "O114": "Ga116 1.81, Ga124 1.89, Ga99 1.94", "O102": "Ga81 1.82, Ga98 1.89, Ga124 1.91", "Ga116": "F130 1.72, F126 1.92, O114 1.81, O90 1.85", "F127": "Ga125 1.87, Ga124 1.94", "Ga97": "O85 1.89, O111 1.89, O101 1.93, O105 2.02, O73 2.20, F126 1.94", "Ga98": "O86 1.87, O112 1.88, O102 1.89, O107 1.96, O74 1.98", "Ga125": "F128 1.86, F127 1.87, F110 1.90, F109 1.90, O103 2.02, O104 2.03"}, "gap_eV": {"r²SCAN+rVV10": 3.37, "HSE06-D3(BJ)": 4.61}, "dipole_e_Å": -0.31}]}, "run_times": ["r²SCAN+rVV10 relaxation in our DFT code, with the learned potential PET-MAD choosing the steps, 15 runs (132 to 148 atoms): 33 to 331 s each on 16 vCPUs (AMD EPYC, Intel Xeon).", "r²SCAN+rVV10 single point in our DFT code, with a search for lower electronic states, 15 runs (132 to 148 atoms): 56 to 305 s each on 16 vCPUs (AMD EPYC, Intel Xeon).", "search for low forms with the learned potential PET-MAD and D3(BJ), 5 runs (132 to 148 atoms): 1,802 to 3,575 s each on 16 vCPUs (AMD EPYC, Intel Xeon).", "search for low forms with the learned potential PET-MAD and D3(BJ), 3 runs (132 to 136 atoms): 1,759 to 1,982 s each on 32 vCPUs (AMD EPYC, Intel Xeon).", "rev-vdW-DF2 single point in our DFT code, with a search for lower electronic states, 5 runs (132 to 148 atoms): 44 to 99 s each on 16 vCPUs (AMD EPYC, Intel Xeon 6975P-C).", "RPBE single point in our DFT code, with a search for lower electronic states, 5 runs (132 to 148 atoms): 32 to 380 s each on 16 vCPUs (AMD EPYC, Intel Xeon).", "HSE06-D3(BJ) single point in our DFT code, with a search for lower electronic states, 3 runs (132 to 136 atoms): 14 to 20 s each on one H200.", "ωB97M-V single point in our DFT code, with a search for lower electronic states, 3 runs (132 to 136 atoms): 28 to 46 s each on one H200.", "HSE06-D3(BJ) single point in our DFT code, with a search for lower electronic states, 2 runs (142 to 148 atoms): 20 to 21 s each on one H100.", "ωB97M-V single point in our DFT code, with a search for lower electronic states, 2 runs (142 to 148 atoms): 44 to 45 s each on one H100.", "search for a molecule's low forms with the learned potential OrbMol-v2, 4 runs (2 to 16 atoms): 14 to 37 s each on 8 vCPUs (AMD EPYC, Intel Xeon).", "r²SCAN+rVV10 relaxation of a molecule in our DFT code, with the learned potential OrbMol-v2 choosing the steps, 4 runs (2 to 16 atoms): 12 to 41 s each on 16 vCPUs (AMD EPYC).", "r²SCAN+rVV10 single point of a molecule in our DFT code, with a search for lower electronic states, 3 runs (2 to 8 atoms): 29 to 40 s each on 8 vCPUs (AMD EPYC).", "rev-vdW-DF2 single point of a molecule in our DFT code, with a search for lower electronic states, 3 runs (2 to 8 atoms): 18 to 25 s each on 8 vCPUs (AMD EPYC).", "RPBE single point of a molecule in our DFT code, with a search for lower electronic states, 3 runs (2 to 8 atoms): 9 to 12 s each on 8 vCPUs (AMD EPYC).", "HSE06-D3(BJ) single point of a molecule in our DFT code, with a search for lower electronic states, 3 runs (2 to 8 atoms): 19 to 28 s each on 8 vCPUs (AMD EPYC).", "ωB97M-V single point of a molecule in our DFT code, with a search for lower electronic states, 3 runs (2 to 8 atoms): 61 to 117 s each on 8 vCPUs (AMD EPYC).", "r²SCAN+rVV10 single point of a molecule in our DFT code, with a search for lower electronic states (16 atoms): 106 s on 16 vCPUs (Intel Xeon).", "rev-vdW-DF2 single point of a molecule in our DFT code, with a search for lower electronic states (16 atoms): 52 s on 16 vCPUs (Intel Xeon 6975P-C).", "RPBE single point of a molecule in our DFT code, with a search for lower electronic states (16 atoms): 20 s on 16 vCPUs (AMD EPYC).", "HSE06-D3(BJ) single point of a molecule in our DFT code, with a search for lower electronic states (16 atoms): 13 s on one H100.", "ωB97M-V single point of a molecule in our DFT code, with a search for lower electronic states (16 atoms): 25 s on one H100."]}